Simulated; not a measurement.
{"series": "The ions of HfFX2, in the gas", "what_changes": "the ligand X", "about": "These values are gathered from the members' own records, and the series may have further members that aren't given here. A pair of members is compared in the methods that have both. The methods disagree on it if two put it in opposite orders, each by more than any stated margin, and it's otherwise too close to tell if one is within that margin. Signs are counted likewise. A percentage is null where the mean size is within the margin. Agreement between methods doesn't show that they're right.", "quantities": [{"quantity": "the vertical ionisation energy, in eV", "methods_and_checks": ["Single points in PySCF, in a triple-zeta basis with diffuse functions (quadruple zeta for CCSD(T)), on ωB97X-D3(BJ) structures, with a shared spin–orbit shift and, unless the value is vertical, zero-point energy. A member may never have been made. The check that follows covers only the members that are marked as within it. On 24 measured vertical ionisation energies of transition metals' compounds (d⁰ and d¹⁰ halides and oxides, metallocenes and two carbonyls), ωB97M-V is off by a mean of 0.22 eV (2.3%), which passes the limit of 5% that was set beforehand, as do its trends."], "members": [{"member": "HfCp2F (X = Cp)", "ωB97M-V": 5.83, "PBE0-D3(BJ)": 5.87, "r²SCAN-D4": 5.97, "B2GP-PLYP-D3(BJ)": 5.81}, {"member": "HfH2F (X = H)", "note": "HfH2F keeps 1 imaginary mode, of up to 115i cm⁻¹, which pushing the atoms that way didn't remove.", "ωB97M-V": 7.94, "PBE0-D3(BJ)": 8.04, "r²SCAN-D4": 8.15, "B2GP-PLYP-D3(BJ)": 7.97, "CCSD(T)": 7.92}, {"member": "HfFCl2 (X = Cl)", "ωB97M-V": 8.14, "PBE0-D3(BJ)": 8.19, "r²SCAN-D4": 8.23, "B2GP-PLYP-D3(BJ)": 8.13, "CCSD(T)": 8.12}, {"member": "HfF(NMe2)2 (X = NMe2, dimethylamido)", "ωB97M-V": 6.14, "PBE0-D3(BJ)": 6.18, "r²SCAN-D4": 6.24, "B2GP-PLYP-D3(BJ)": 6.09}, {"member": "HfF(OH)2 (X = OH, hydroxo)", "ωB97M-V": 7.14, "PBE0-D3(BJ)": 7.24, "r²SCAN-D4": 7.3, "B2GP-PLYP-D3(BJ)": 7.17, "CCSD(T)": 7.15}], "agreement": {"margin": 0.05, "all methods": {"on_each_member's_sign": {"agree": 5, "disagree": 0}, "on_each_pair's_order": {"agree": 10, "disagree": 0}}, "PBE0-D3(BJ) against ωB97M-V": {"on_each_member's_sign": {"agree": 5, "disagree": 0}, "on_each_pair's_order": {"agree": 10, "disagree": 0}, "mean_difference": 0.066, "mean_absolute_difference_as_percent_of_the_mean_size": 0.9, "mean_absolute_difference_in_changes_between_members_as_percent_of_their_mean_size": 2.8}, "r²SCAN-D4 against ωB97M-V": {"on_each_member's_sign": {"agree": 5, "disagree": 0}, "on_each_pair's_order": {"agree": 10, "disagree": 0}, "mean_difference": 0.14, "mean_absolute_difference_as_percent_of_the_mean_size": 2.0, "mean_absolute_difference_in_changes_between_members_as_percent_of_their_mean_size": 4.7}, "B2GP-PLYP-D3(BJ) against ωB97M-V": {"on_each_member's_sign": {"agree": 5, "disagree": 0}, "on_each_pair's_order": {"agree": 10, "disagree": 0}, "mean_difference": -0.004, "mean_absolute_difference_as_percent_of_the_mean_size": 0.4, "mean_absolute_difference_in_changes_between_members_as_percent_of_their_mean_size": 3.3}, "CCSD(T) against ωB97M-V": {"on_each_member's_sign": {"agree": 3, "disagree": 0}, "on_each_pair's_order": {"agree": 3, "disagree": 0}, "mean_difference": -0.01, "mean_absolute_difference_as_percent_of_the_mean_size": 0.2, "mean_absolute_difference_in_changes_between_members_as_percent_of_their_mean_size": 3.0}}}, {"quantity": "the adiabatic ionisation energy, in eV", "methods_and_checks": ["Single points in PySCF, in a triple-zeta basis with diffuse functions (quadruple zeta for CCSD(T)), on ωB97X-D3(BJ) structures, with a shared spin–orbit shift and, unless the value is vertical, zero-point energy. A member may never have been made. Each ion has the lowest form that any start reached. Other isomers weren't searched for, and may lie lower. The check that follows covers only the members that are marked as within it. On 23 measured adiabatic ionisation energies of transition metals' compounds (small oxides, carbonyls, Cp compounds and three monofluorides), ωB97M-V is off by a mean of 0.22 eV (2.9%), which passes the limit of 5% that was set beforehand, as do its trends."], "members": [{"member": "HfCp2F (X = Cp)", "ωB97M-V": 5.78, "PBE0-D3(BJ)": 5.82, "r²SCAN-D4": 5.92, "B2GP-PLYP-D3(BJ)": 5.78}, {"member": "HfH2F (X = H)", "note": "HfH2F keeps 1 imaginary mode, of up to 115i cm⁻¹, which pushing the atoms that way didn't remove.", "ωB97M-V": 7.43, "PBE0-D3(BJ)": 7.46, "r²SCAN-D4": 7.51, "B2GP-PLYP-D3(BJ)": 7.44, "CCSD(T)": 7.44}, {"member": "HfFCl2 (X = Cl)", "ωB97M-V": 7.86, "PBE0-D3(BJ)": 7.86, "r²SCAN-D4": 7.87, "B2GP-PLYP-D3(BJ)": 7.86, "CCSD(T)": 7.89}, {"member": "HfF(NMe2)2 (X = NMe2, dimethylamido)", "ωB97M-V": 5.96, "PBE0-D3(BJ)": 5.98, "r²SCAN-D4": 6.02, "B2GP-PLYP-D3(BJ)": 5.92}, {"member": "HfF(OH)2 (X = OH, hydroxo)", "ωB97M-V": 6.87, "PBE0-D3(BJ)": 6.91, "r²SCAN-D4": 6.93, "B2GP-PLYP-D3(BJ)": 6.91, "CCSD(T)": 6.93}], "agreement": {"margin": 0.05, "all methods": {"on_each_member's_sign": {"agree": 5, "disagree": 0}, "on_each_pair's_order": {"agree": 10, "disagree": 0}}, "PBE0-D3(BJ) against ωB97M-V": {"on_each_member's_sign": {"agree": 5, "disagree": 0}, "on_each_pair's_order": {"agree": 10, "disagree": 0}, "mean_difference": 0.026, "mean_absolute_difference_as_percent_of_the_mean_size": 0.4, "mean_absolute_difference_in_changes_between_members_as_percent_of_their_mean_size": 1.8}, "r²SCAN-D4 against ωB97M-V": {"on_each_member's_sign": {"agree": 5, "disagree": 0}, "on_each_pair's_order": {"agree": 10, "disagree": 0}, "mean_difference": 0.07, "mean_absolute_difference_as_percent_of_the_mean_size": 1.0, "mean_absolute_difference_in_changes_between_members_as_percent_of_their_mean_size": 5.0}, "B2GP-PLYP-D3(BJ) against ωB97M-V": {"on_each_member's_sign": {"agree": 5, "disagree": 0}, "on_each_pair's_order": {"agree": 10, "disagree": 0}, "mean_difference": 0.002, "mean_absolute_difference_as_percent_of_the_mean_size": 0.3, "mean_absolute_difference_in_changes_between_members_as_percent_of_their_mean_size": 3.0}, "CCSD(T) against ωB97M-V": {"on_each_member's_sign": {"agree": 3, "disagree": 0}, "on_each_pair's_order": {"agree": 3, "disagree": 0}, "mean_difference": 0.0333, "mean_absolute_difference_as_percent_of_the_mean_size": 0.5, "mean_absolute_difference_in_changes_between_members_as_percent_of_their_mean_size": 5.1}}}, {"quantity": "the adiabatic electron affinity, in eV", "methods_and_checks": ["Single points in PySCF, in a triple-zeta basis with diffuse functions (quadruple zeta for CCSD(T)), on ωB97X-D3(BJ) structures, with a shared spin–orbit shift and, unless the value is vertical, zero-point energy. A member may never have been made. Each ion has the lowest form that any start reached. Other isomers weren't searched for, and may lie lower. The check that follows covers only the members that are marked as within it. On 36 measured adiabatic electron affinities of transition metals' compounds (mostly oxides and carbonyls, with only two halides), ωB97M-V is off by a mean of 0.20 eV (9.8%), which passes the limit of 12% that was set beforehand, as do its trends."], "members": [{"member": "HfCp2F (X = Cp)", "ωB97M-V": 0.12, "PBE0-D3(BJ)": 0.15, "r²SCAN-D4": 0.17, "B2GP-PLYP-D3(BJ)": 0.24}, {"member": "HfH2F (X = H)", "note": "HfH2F keeps 1 imaginary mode, of up to 115i cm⁻¹, which pushing the atoms that way didn't remove. In the reference determinant of CCSD(T), HfH2F⁻ is a mixture of spins (⟨S²⟩ is 0.33, against 0.00 for a pure singlet), which makes CCSD(T) less sure.", "ωB97M-V": 0.62, "PBE0-D3(BJ)": 0.56, "r²SCAN-D4": 0.61, "B2GP-PLYP-D3(BJ)": 0.62, "CCSD(T)": 0.75}, {"member": "HfFCl2 (X = Cl)", "ωB97M-V": 1.34, "PBE0-D3(BJ)": 1.2, "r²SCAN-D4": 1.09, "B2GP-PLYP-D3(BJ)": 1.32, "CCSD(T)": 1.43}, {"member": "HfF(NMe2)2 (X = NMe2, dimethylamido)", "ωB97M-V": 0.37, "PBE0-D3(BJ)": 0.29, "r²SCAN-D4": 0.24, "B2GP-PLYP-D3(BJ)": 0.4}, {"member": "HfF(OH)2 (X = OH, hydroxo)", "ωB97M-V": 0.68, "PBE0-D3(BJ)": 0.63, "r²SCAN-D4": 0.55, "B2GP-PLYP-D3(BJ)": 0.69, "CCSD(T)": 0.77}], "agreement": {"margin": 0.05, "all methods": {"on_each_member's_sign": {"agree": 5, "disagree": 0}, "on_each_pair's_order": {"agree": 9, "disagree": 1}}, "PBE0-D3(BJ) against ωB97M-V": {"on_each_member's_sign": {"agree": 5, "disagree": 0}, "on_each_pair's_order": {"agree": 10, "disagree": 0}, "mean_difference": -0.06, "mean_absolute_difference_as_percent_of_the_mean_size": 11.5, "mean_absolute_difference_in_changes_between_members_as_percent_of_their_mean_size": 13.5}, "r²SCAN-D4 against ωB97M-V": {"on_each_member's_sign": {"agree": 5, "disagree": 0}, "on_each_pair's_order": {"agree": 9, "disagree": 1}, "mean_difference": -0.094, "mean_absolute_difference_as_percent_of_the_mean_size": 18.2, "mean_absolute_difference_in_changes_between_members_as_percent_of_their_mean_size": 26.2}, "B2GP-PLYP-D3(BJ) against ωB97M-V": {"on_each_member's_sign": {"agree": 5, "disagree": 0}, "on_each_pair's_order": {"agree": 10, "disagree": 0}, "mean_difference": 0.028, "mean_absolute_difference_as_percent_of_the_mean_size": 5.8, "mean_absolute_difference_in_changes_between_members_as_percent_of_their_mean_size": 11.3}, "CCSD(T) against ωB97M-V": {"on_each_member's_sign": {"agree": 3, "disagree": 0}, "on_each_pair's_order": {"agree": 2, "disagree": 0, "too_close_to_tell": 1}, "mean_difference": 0.103, "mean_absolute_difference_as_percent_of_the_mean_size": 11.7, "mean_absolute_difference_in_changes_between_members_as_percent_of_their_mean_size": 5.6}}}, {"quantity": "the peak of the total cross section for ionisation by electrons, in Å²", "methods_and_checks": ["The binary-encounter-Bethe (BEB) model, on PySCF's Hartree–Fock orbitals with its threshold moved to DFT's ionisation energy, or on G₀W₀'s levels from ωB97X-D3(BJ). Both have core potentials beyond Ne. On 1 measured peak cross section of a transition metal's compound, BEB on Hartree–Fock's levels is off by 0.30 Å² (2.0%), but that is too few to judge."], "members": [{"member": "HfCp2F (X = Cp)", "BEB on Hartree–Fock's levels": 26.3, "BEB on G₀W₀'s levels": 30.1}, {"member": "HfH2F (X = H)", "note": "HfH2F keeps 1 imaginary mode, of up to 115i cm⁻¹, which pushing the atoms that way didn't remove.", "BEB on Hartree–Fock's levels": 6.35, "BEB on G₀W₀'s levels": 7.06}, {"member": "HfFCl2 (X = Cl)", "BEB on Hartree–Fock's levels": 10.7, "BEB on G₀W₀'s levels": 12.0}, {"member": "HfF(NMe2)2 (X = NMe2, dimethylamido)", "BEB on Hartree–Fock's levels": 20.4, "BEB on G₀W₀'s levels": 23.4}, {"member": "HfF(OH)2 (X = OH, hydroxo)", "BEB on Hartree–Fock's levels": 8.5, "BEB on G₀W₀'s levels": 10.0}], "agreement": {"BEB on G₀W₀'s levels against BEB on Hartree–Fock's levels": {"on_each_member's_sign": {"agree": 5, "disagree": 0}, "on_each_pair's_order": {"agree": 10, "disagree": 0}, "mean_difference": 2.06, "mean_absolute_difference_as_percent_of_the_mean_size": 14.3, "mean_absolute_difference_in_changes_between_members_as_percent_of_their_mean_size": 15.2}}}, {"quantity": "the mean static electronic polarisability, in Å³", "methods_and_checks": ["ωB97M-V without its VV10 term, in PySCF, with all electrons in x2c-TZVPPall and diffuse functions. The polarisability is the electronic part alone, from the dipole in small static fields. The check that follows covers only the members that are marked as within it. On 16 measured polarisabilities (of hydrides, halides, three metallocenes and OsO4), ωB97M-V is off by a mean of 0.31 Å³ (3.6%), which passes the limit of 6% that was set beforehand, as do its trends."], "members": [{"member": "HfCp2F (X = Cp)", "ωB97M-V": 20.7}, {"member": "HfH2F (X = H)", "note": "HfH2F keeps 1 imaginary mode, of up to 115i cm⁻¹, which pushing the atoms that way didn't remove.", "ωB97M-V": 7.98}, {"member": "HfFCl2 (X = Cl)", "ωB97M-V": 10.5}, {"member": "HfF(NMe2)2 (X = NMe2, dimethylamido)", "ωB97M-V": 18.3}, {"member": "HfF(OH)2 (X = OH, hydroxo)", "ωB97M-V": 8.6}]}]}